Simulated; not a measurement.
{"title": "HCl splitting its H–Cl bond, from starts over AlCl and O, on bare α-Al₂O₃(0001) (after 1 HCl)", "sort": "a cation's further halogenation", "process": "chemical etching, by neutral molecules or atoms in a vacuum, with no ions, light or solvent", "equation": "*AlCl + HCl(g) → *AlCl–Cl + H (on 1 O)", "notation": "A star marks an atom that is bound to the rest of the solid, a dot a dangling bond, and (g) one molecule or atom in the gas. A cation is written with every halogen that touches it, shared ones included, and without its other anions, so that isn't its valence.", "surface": "bare α-Al₂O₃(0001). The surface had already been through *Al + *O + HCl(g) → *Al–Cl + *O–H. Each earlier step gave the lowest such product that a search found, whatever its barrier.", "molecules": ["HCl, hydrogen chloride"], "series": [{"series": "A molecule parts over two of the surface's atoms (the etchant: HCl; the proton's relay: none; the earlier steps: 1 × HCl on one cation; the atoms to which its halves are drawn: a cation and O)", "what_changes": "the surface and its site", "here": "bare α-Al₂O₃(0001); Al and O"}, {"series": "A molecule parts over two of the surface's atoms (the etchant: HCl; the proton's relay: none; the surface: bare α-Al₂O₃(0001); the atoms to which its halves are drawn: Al and O; the earlier steps' gas: HCl)", "what_changes": "the number of earlier steps on that atom", "here": "1"}, {"series": "A molecule parts over two of the surface's atoms (the etchant: HX; the proton's relay: none; the surface: bare α-Al₂O₃(0001); the earlier steps: 1 × HX on one Al; the atoms to which its halves are drawn: Al and O)", "what_changes": "the halogen X", "here": "Cl"}], "method": {"slab": "The slab was cut from the bulk crystal, with 4 Al–O₃–Al layers, of which the lowest is held. Its back is bare and relaxed. For this record DFT relaxed all but the 35 held atoms of the slab's 142 (Al₅₆HO₈₄Cl), in a periodic cell of 12.58 by 12.58 Å at 120° (1.37 nm²) that is 25 Å high.", "dft": "Plane-wave PAW DFT, with a cutoff of 540 eV (around which the plane waves fade out), the Γ point alone, Gaussian smearing of 0.01 eV and a dipole correction. Each gas is one molecule in a box, at the same cutoff. Structures were converged on r²SCAN+rVV10's own forces, to 0.03 eV/Å unless a doubt says otherwise, by our optimiser, in which a learned potential only chooses the next point. Each energy is then a single point with a search for lower electronic states, magnetic ones included. The values in HSE06-D3(BJ), rev-vdW-DF2, RPBE and ωB97M-V are such single points on r²SCAN+rVV10's structures, and not those methods' own minima or saddles. RPBE has no dispersion term, so can put a state that dispersion binds, as it does a large adsorbed molecule, far too high.", "search": "Paths were searched with the potential PET-MAD (PET-MAD-S 1.6, learned from r²SCAN without spin), with D3(BJ) added. From 6 choices of reacting atoms it relaxed 102 poses with the bonds half made, tried to climb from 13 of them to saddles, and drove the bonds from 26 other starts, and found 2 paths, repeats included. The choices were of these sorts: over two bonded atoms; over two atoms that aren't bonded. 4 of the lowest paths were then tried in DFT. The record gives one that runs downhill from the gas if there is one, and otherwise the lowest, preferring those without side reactions. Each saddle has a negative curvature in DFT, and was followed down on both sides. A lower path, or another reaction altogether, may exist. Any barrier between the gas and the path's start wasn't searched for in DFT. Beside those counts, a second search from 31 new starts, with another learned potential, offered DFT two further paths. The path that is given came from it.", "zero_point_terms": "They are harmonic, from the vibrations of 12 atoms at and around the reacting bonds, with all the others held.", "warnings": "The optimiser's points go through the program's interface for dynamics, which can warn of a trajectory's energy whenever the search jumps to an unrelated structure. A real change of electronic state at a given structure shows against its single point, and is then listed as a doubt."}, "known_errors": ["This sort of step hasn't been checked against measurements. Where 17 saddles from the same search were set against experiments, mostly for small molecules on silicon and metals, r²SCAN+rVV10's energy from the gas was off by 0.38 eV on average (70% of their mean size), and too low in 16.", "In a random 44 steps with a whole barrier, a harder search from another seed moved that by a mean 0.04 eV (3%), and lowered no highest saddle by over 0.05 eV, but in two it found only a barrier 0.3 or 0.5 eV (5 or 48%) higher. Of eight with a partial or stray path, it lowered one by 1.05 eV (75% of those barriers' mean). Of 11 with no barrier, it gave a saddle in one. ", "Energies are electronic ones, extrapolated to no smearing, with no zero-point, thermal or entropy terms and no spin–orbit coupling. They hold for this slab and coverage, and the slab's size wasn't varied for this case.", "A surface that earlier steps prepared may not be in its lowest form. "], "doubts": ["Some of these results are doubtful; see the notes after them."], "reacting_bonds": {"mechanism_searched": "The molecule's Cl goes to Al. Its H is drawn towards O, but may end elsewhere.", "site_and_mechanism": "over two atoms that aren't bonded", "bonds_to_form": ["Al134–Cl143"], "bonds_to_break": ["Cl143–H144"], "pairs_that_the_search_drew_together": ["O120–H144"]}, "outcome": "One saddle was found on the path.", "values": [{"quantity": "barrier", "definition": "The energy of the saddle less that of the path's start.", "eV": {"r²SCAN+rVV10": 0.81, "HSE06-D3(BJ)": 0.8, "rev-vdW-DF2": 0.79, "RPBE": 0.87, "ωB97M-V": 0.83}, "agreement": "The slab's 4 methods with dispersion span 0.04 eV, or 5% of r²SCAN+rVV10's value.", "zero_point_term_to_add_eV": {"r²SCAN+rVV10": -0.01}}, {"quantity": "saddle's energy from the gas", "definition": "The energy of the saddle less that of the reactants apart. It's negative where the saddle lies below the gas's level.", "eV": {"r²SCAN+rVV10": -0.1, "HSE06-D3(BJ)": -0.12, "rev-vdW-DF2": -0.03, "RPBE": 0.41, "ωB97M-V": 0.03}, "agreement": "The slab's 4 methods with dispersion lie on both sides of zero, and span 0.15 eV. RPBE, without dispersion, has the opposite sign to r²SCAN+rVV10.", "zero_point_term_to_add_eV": {"r²SCAN+rVV10": 0.03}}, {"quantity": "reverse barrier", "definition": "The energy of the saddle less that of the path's end.", "eV": {"r²SCAN+rVV10": 0.27, "HSE06-D3(BJ)": 0.29, "rev-vdW-DF2": 0.23, "RPBE": 0.19, "ωB97M-V": 0.27}, "agreement": "The slab's 4 methods with dispersion span 0.06 eV, or 22% of r²SCAN+rVV10's value.", "zero_point_term_to_add_eV": {"r²SCAN+rVV10": -0.08}}, {"quantity": "adsorption energy", "definition": "The energy of the path's start less that of the reactants apart. It's negative where the gas binds, before it reacts. Only places near the reacting sites were searched.", "eV": {"r²SCAN+rVV10": -0.91, "HSE06-D3(BJ)": -0.92, "rev-vdW-DF2": -0.83, "RPBE": -0.46, "ωB97M-V": -0.8}, "agreement": "The slab's 4 methods with dispersion agree on the sign, and span 0.12 eV, or 13% of r²SCAN+rVV10's value. RPBE, without dispersion, has the same sign as r²SCAN+rVV10.", "zero_point_term_to_add_eV": {"r²SCAN+rVV10": 0.04}}, {"quantity": "reaction energy", "definition": "The energy of the path's end less that of the reactants apart. It's negative where the step releases energy. The product is the minimum in which this path ends, and may not be the lowest.", "eV": {"r²SCAN+rVV10": -0.37, "HSE06-D3(BJ)": -0.41, "rev-vdW-DF2": -0.26, "RPBE": 0.22, "ωB97M-V": -0.24}, "agreement": "The slab's 4 methods with dispersion agree on the sign, and span 0.17 eV, or 46% of r²SCAN+rVV10's value. RPBE, without dispersion, has the opposite sign to r²SCAN+rVV10.", "zero_point_term_to_add_eV": {"r²SCAN+rVV10": 0.11}}], "rate_constants": {"about": "log₁₀ of rates in s⁻¹ over one saddle at one site, by harmonic transition-state theory. Each takes its method's energies, and r²SCAN+rVV10's quantum vibrations of the atoms that the zero-point terms cover, with those under 50 cm⁻¹ raised to that. The spread is that of the methods with dispersion. It isn't the whole error, since tunnelling, other paths, anharmonic motion and the other atoms' entropy are left out. None is given where a barrier is too low for the theory, or from a molecule that the method binds by under 3kT. They haven't been checked against measurements, and aren't rates of growth or etching.", "tables": [{"of": "From the gas over the saddle. It's for a free site and an ideal gas at 1 Torr, and holds while adsorbed molecules mostly desorb again. None is given where they would mostly fill the site.", "rates": [{"celsius": 250, "log10_per_second": {"r²SCAN+rVV10": 3.0, "HSE06-D3(BJ)": 3.2, "rev-vdW-DF2": 2.3, "RPBE": -2.0, "ωB97M-V": 1.7}, "spread_in_decades": 1.5}, {"celsius": 600, "log10_per_second": {"r²SCAN+rVV10": 2.7, "HSE06-D3(BJ)": 2.8, "rev-vdW-DF2": 2.3, "RPBE": -0.2, "ωB97M-V": 1.9}, "spread_in_decades": 0.9}]}, {"of": "From the path's start over the saddle. The molecule can desorb instead, so this doesn't rank gases by how readily they react.", "rates": [{"celsius": 25, "log10_per_second": {"r²SCAN+rVV10": -1.2, "HSE06-D3(BJ)": -1.0, "rev-vdW-DF2": -0.9, "RPBE": -2.2, "ωB97M-V": -1.6}, "spread_in_decades": 0.7}, {"celsius": 250, "log10_per_second": {"r²SCAN+rVV10": 4.6, "HSE06-D3(BJ)": 4.7, "rev-vdW-DF2": 4.7, "RPBE": 4.0, "ωB97M-V": 4.3}, "spread_in_decades": 0.4}, {"celsius": 600, "log10_per_second": {"r²SCAN+rVV10": 7.6, "HSE06-D3(BJ)": 7.7, "rev-vdW-DF2": 7.7, "RPBE": 7.3, "ωB97M-V": 7.5}, "spread_in_decades": 0.2}]}, {"of": "Backwards from the path's end over the saddle.", "rates": [{"celsius": 25, "log10_per_second": {"r²SCAN+rVV10": 9.5, "HSE06-D3(BJ)": 9.2, "rev-vdW-DF2": 10.2, "RPBE": 10.8, "ωB97M-V": 9.6}, "spread_in_decades": 1.0}, {"celsius": 250, "log10_per_second": {"r²SCAN+rVV10": 11.0, "HSE06-D3(BJ)": 10.9, "rev-vdW-DF2": 11.5, "RPBE": 11.8, "ωB97M-V": 11.1}, "spread_in_decades": 0.6}, {"celsius": 600, "log10_per_second": {"r²SCAN+rVV10": 11.9, "HSE06-D3(BJ)": 11.8, "rev-vdW-DF2": 12.1, "RPBE": 12.3, "ωB97M-V": 11.9}, "spread_in_decades": 0.3}]}]}, "states": {"about": "All of these are r²SCAN+rVV10's, unless a key names another method. An atom's number is its place in the cell, and a bonded neighbour is any atom within about 1.3 times the sum of the covalent radii, which at a saddle can be a mere contact. Energies count from the surface before the step, with any arriving gas far away. An imaginary wavenumber is from DFT's curvature along a direction that the optimiser's model gave, so its size is a lower limit. Stiff vibrations are the harmonic ones above 1300 cm⁻¹, of the atoms around the reacting bonds alone. A slab's gap and edges are those of the whole thin slab at its k-points, surface states and underside included, so they aren't the material's own. Where a molecule has no bound empty level, its LUMO is a state of its box. The dipole is the whole cell's, and is positive where its positive end is on top.", "in_order": [{"state": "the surface before the step", "is": "a minimum", "stiff_vibrations_per_cm": [3697], "bonded_neighbours_Å": {"O120": "Al140 1.69, Al106 1.80, Al99 1.89", "Al134": "O132 1.72, O113 1.72, O121 1.88, Cl141 2.12"}, "bader_charges_e": {"O120": -1.71, "Al134": 2.56}, "gap_eV": {"r²SCAN+rVV10": 5.18, "HSE06-D3(BJ)": 6.04}, "band_edges_from_the_vacuum_eV": {"r²SCAN+rVV10": {"highest_filled": -7.06, "lowest_empty": -1.88}, "HSE06-D3(BJ)": {"highest_filled": -7.84, "lowest_empty": -1.8}}, "dipole_e_Å": -0.48}, {"state": "the arriving gas", "is": "a molecule of HCl", "lengths_Å": {"Cl143–H144": 1.28}, "stiff_vibrations_per_cm": [2974], "bonded_neighbours_Å": {"Cl143": "H144 1.28", "H144": "Cl143 1.28"}, "bader_charges_e": {"Cl143": -0.29, "H144": 0.29}, "homo_lumo_gap_eV": {"r²SCAN+rVV10": 7.77, "HSE06-D3(BJ)": 8.29}}, {"state": "the path's start", "is": "a minimum", "energy_eV": -0.91, "lengths_Å": {"Al134–Cl143": 4.44, "Cl143–H144": 1.34, "O120–H144": 2.64}, "stiff_vibrations_per_cm": [2203, 3689], "bonded_neighbours_Å": {"O120": "Al140 1.71, Al106 1.78, Al99 1.86", "Al134": "O132 1.71, O113 1.71, O121 1.86, Cl141 2.17", "Cl143": "H144 1.34, Al140 2.40", "H144": "Cl143 1.34"}, "bader_charges_e": {"O120": -1.72, "Al134": 2.56, "Cl143": -0.45, "H144": 0.41, "sum over the atoms from the gas": -0.04}, "gap_eV": {"r²SCAN+rVV10": 5.22, "HSE06-D3(BJ)": 6.09}, "dipole_e_Å": -0.26, "other_bonds_since_the_reactants": "Al140–Cl143 formed"}, {"state": "the saddle", "is": "a saddle", "energy_eV": -0.1, "lengths_Å": {"Al134–Cl143": 3.08, "Cl143–H144": 1.4, "O120–H144": 1.4}, "angles_deg": {"H144–Cl143–Al134": 66}, "imaginary_wavenumber_per_cm": 78, "stiff_vibrations_per_cm": [1612, 3584], "bonded_neighbours_Å": {"O120": "Al140 1.73, Al106 1.81, Al99 1.90", "Al134": "O132 1.74, O113 1.74, O121 1.91, Cl141 2.15", "Cl143": "H144 1.40", "H144": "Cl143 1.40"}, "bader_charges_e": {"O120": -1.65, "Al134": 2.56, "Cl143": -0.57, "H144": 0.48, "sum over the atoms from the gas": -0.09}, "gap_eV": {"r²SCAN+rVV10": 4.75, "HSE06-D3(BJ)": 5.44}, "dipole_e_Å": -0.9, "other_bonds_since_the_reactants": "O84–Al140 and O91–Al140 formed"}, {"state": "the path's end", "is": "a minimum", "energy_eV": -0.37, "lengths_Å": {"Al134–Cl143": 2.32, "Cl143–H144": 1.78, "O120–H144": 1.04}, "stiff_vibrations_per_cm": [2493, 3385], "bonded_neighbours_Å": {"O120": "H144 1.04, Al140 1.79, Al106 1.86, Al99 1.96", "Al134": "O132 1.77, O113 1.78, O121 2.09, Cl141 2.24, Cl143 2.32", "Cl143": "Al134 2.32", "H144": "O120 1.04"}, "bader_charges_e": {"O120": -1.59, "Al134": 2.56, "Cl143": -0.78, "H144": 0.62, "sum over the atoms from the gas": -0.16}, "gap_eV": {"r²SCAN+rVV10": 4.62, "HSE06-D3(BJ)": 5.27}, "dipole_e_Å": -0.96, "other_bonds_since_the_reactants": "O84–Al140, O91–Al140 and O92–Al140 formed"}]}, "structures": {"about": "Positions in Å of the reacting groups and the atoms that hold them, with the vacuum along +z. The minima and saddles are r²SCAN+rVV10's. The slab is periodic in its plane, so two bonded atoms may be printed a cell apart.", "the path's start": "Al99 -3.62 11.42 11.45; Al106 -6.29 10.89 11.72; O113 -3.87 12.90 12.55; O120 -4.78 10.47 12.57; O121 -5.69 15.03 12.81; O132 -6.67 12.42 12.56; Al134 -5.37 13.26 13.28; Al140 -4.51 8.86 13.06; Cl141 -5.25 12.84 15.40; Cl143 -4.57 9.44 15.39; H144 -4.80 10.75 15.20", "the saddle": "Al99 -3.61 11.46 11.47; Al106 -6.30 10.93 11.77; O113 -3.89 12.90 12.61; O120 -4.76 10.43 12.58; O121 -5.65 15.08 12.62; O132 -6.64 12.44 12.63; Al134 -5.38 13.35 13.40; Al140 -4.49 8.75 12.25; Cl141 -5.50 14.27 15.34; Cl143 -4.74 11.02 15.31; H144 -4.69 10.69 13.95", "the path's end": "Al99 -3.60 11.48 11.46; Al106 -6.33 10.94 11.76; O113 -3.90 12.90 12.60; O120 -4.76 10.40 12.59; O121 -5.63 15.05 12.58; O132 -6.64 12.45 12.62; Al134 -5.36 13.23 13.56; Al140 -4.49 8.71 12.07; Cl141 -5.57 14.64 15.29; Cl143 -5.03 11.54 15.12; H144 -4.73 10.67 13.59"}, "notes_on_the_results": {"doubts": ["One of the potential's lowest adsorbed complexes reacted as DFT relaxed it, by this step or another, so there may be a way with no barrier."]}, "run_times": ["search for the lowest product with the learned potential PET-MAD and D3(BJ), 2 runs (142 to 144 atoms): 451 to 879 s each on 16 vCPUs (AMD EPYC).", "r²SCAN+rVV10 relaxation, with the learned potential PET-MAD choosing the steps, 9 runs (140 to 144 atoms): 32 to 178 s each on 16 vCPUs (AMD EPYC, Intel Xeon).", "r²SCAN+rVV10 single point, with a search for lower electronic states, 12 runs (140 to 144 atoms): 44 to 111 s each on 16 vCPUs (AMD EPYC, Intel Xeon).", "r²SCAN+rVV10 relaxation of a molecule in the DFT code, with the learned potential PET-MAD choosing the steps (2 atoms): 11 s on 8 vCPUs (AMD EPYC).", "r²SCAN+rVV10 single point of a molecule in the DFT code, with a search for lower electronic states (2 atoms): 15 s on 8 vCPUs (AMD EPYC).", "relaxations with the learned potential PET-MAD and D3(BJ) (142 atoms): 374 s on 8 vCPUs (AMD EPYC).", "search for the step's paths with the learned potential PET-MAD and D3(BJ) (144 atoms): 8,835 s on 16 vCPUs (AMD EPYC).", "starts for a second search with the learned potential PET-MAD and D3(BJ) (144 atoms): 483 s on 8 vCPUs (AMD EPYC).", "searches for saddles and their ends with a learned potential, and not DFT (144 atoms): 127 s on one shared H100.", "single points on a second search's paths with the learned potential PET-MAD and D3(BJ) (144 atoms): 153 s on 4 vCPUs (AMD EPYC).", "r²SCAN+rVV10 search for saddles and their ends in the DFT code, with the learned potential PET-MAD choosing the steps (144 atoms): 768 s on 16 vCPUs (Intel Xeon).", "rev-vdW-DF2 single point of a molecule in the DFT code, with a search for lower electronic states (2 atoms): 12 s on 8 vCPUs (AMD EPYC).", "RPBE single point of a molecule in the DFT code, with a search for lower electronic states (2 atoms): 6 s on 8 vCPUs (AMD EPYC).", "HSE06-D3(BJ) single point of a molecule in the DFT code, with a search for lower electronic states (2 atoms): 14 s on 8 vCPUs (AMD EPYC).", "ωB97M-V single point of a molecule in the DFT code, with a search for lower electronic states (2 atoms): 33 s on 8 vCPUs (AMD EPYC).", "rev-vdW-DF2 single point, with a search for lower electronic states (142 atoms): 33 s on 16 vCPUs (AMD EPYC).", "RPBE single point, with a search for lower electronic states (142 atoms): 25 s on 16 vCPUs (AMD EPYC).", "HSE06-D3(BJ) single point, with a search for lower electronic states (142 atoms): 14 s on one H200.", "ωB97M-V single point, with a search for lower electronic states (142 atoms): 22 s on one H200.", "rev-vdW-DF2 single points on 3 structures in the DFT code, with a search for lower electronic states (144 atoms): 152 s on 16 vCPUs (Intel Xeon).", "RPBE single points on 3 structures in the DFT code, with a search for lower electronic states (144 atoms): 69 s on 16 vCPUs (AMD EPYC).", "HSE06-D3(BJ) single points on 3 structures in the DFT code, with a search for lower electronic states (144 atoms): 34 s on one H200.", "ωB97M-V single points on 3 structures in the DFT code, with a search for lower electronic states (144 atoms): 66 s on one H200.", "r²SCAN+rVV10 force constants by finite differences in the DFT code, 4 runs (142 to 144 atoms): 451 to 621 s each on 16 vCPUs (AMD EPYC, Intel Xeon).", "r²SCAN+rVV10 force constants by finite differences in the DFT code (2 atoms): 27 s on 8 vCPUs (AMD EPYC)."]}